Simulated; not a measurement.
{"formula": "MnAg2Au8", "space_group": "C2/m", "property": "magnetic moments under pressure", "method": {"name": "r²SCAN, from cells of slightly less and more volume with the shape and atoms relaxed, at 0 K", "program": "dft", "known_error": "In our tests of r²SCAN on three strongly magnetic metals, the net moment's fall with pressure was within 12% of the measured one in two of them, but three times too small in YFe₂, and in 29 crystals whose d ln m/d ln V was 1 or more, another meta-GGA found no magnetic order in half, and typically differed by a factor of two in the rest."}, "notes": ["The values leave out spin–orbit coupling.", "The remaining notes are on the crystal's structure and ground state.", "r²SCAN can give a metal moments that are too large, or that the real one lacks, and can choose the wrong order."], "values": {"log_moment_slope_with_log_volume": 0.2, "hydrostatic_bulk_modulus_GPa": 138}, "structure": {"cell": {"a": 14.818, "b": 4.093, "c": 6.507, "beta": 105.55}, "sites": [["Mn", "2a", 0, 0, 0], ["Ag", "4i", 0.275, 0, 0.3665], ["Au", "4i", 0.0905, 0, 0.4454], ["Au", "4i", 0.1802, 0, 0.9107], ["Au", "4i", 0.365, 0, 0.8219], ["Au", "4i", 0.4554, 0, 0.2691]], "relaxed_in": "r²SCAN", "starting_structure": "a calculated one from the Alexandria database"}, "ground_state": {"method": "r²SCAN", "program": "dft", "energy_above_hull_meV_per_atom": 5, "magnetic_order": "ferromagnetic"}, "notes_on_the_results": {"notes": ["With 2% less and more volume (steps of 0.02 in ln V), and the shape and atoms relaxed, in the same magnetic order, the pressure changes by +2.91 and −2.59 GPa, which is a bulk modulus of 138 GPa. Each 1% of volume changes a by 0.32%, b by 0.34% and c by 0.34%, and the angles too.", "The integral of the spin density's size, which is 0.45 μB per atom, changes by −0.42% when squeezed and by +0.39% when stretched, so d ln m/d ln V is 0.20. The net moment changes by −0.027 and +0.025 μB per formula unit."]}, "run_times": {"this_property": ["r²SCAN relaxation in a fixed cell, 9 runs (11 atoms, 450 k-points, spin-polarised): from 28 s (1 step) to 1.7 min (3 steps) on 16 vCPUs (Intel Xeon), summing to 9.6 min."]}}